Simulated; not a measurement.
{"formula": "PtZn4", "space_group": "I4/m", "property": "orbital make-up of the electronic states", "method": {"name": "r²SCAN, with Löwdin's projections of the states", "program": "our DFT code", "known_error": "In our tests on 61 crystals, our DFT code and VASP agreed within 0.05 eV on a centre and 1 point on a share nine times in ten, but another choice of orbitals often changes a share by 10 to 60% of itself, and typically moves a centre by 0.1 eV, or by 0.3 for an early metal's d and 0.7 for a metal's p."}, "notes": ["Our DFT code projects the states on free atoms' orbitals, made orthogonal by Löwdin's method, and our own script averages over energy, so counts and shares are approximate.", "A shell's centre is the mean energy of the middle 80% of its filled states, over all its element's atoms, and its marks are the means around their 10% and 90% points. Its count includes its share of the bonds, so a formally empty shell has one too.", "In our tests against measurement (in arXiv:1505.05245 and arXiv:2007.11150), r²SCAN put the d states of Zn and Cd 1.6 to 3.2 eV too high.", "Energies are from the Fermi level, and states are counted down to −12 eV, or −17 for Zn 3d. A shell may have gaps between its marks, so its centre is a mean and needn't be a level. Weight in a distant band can pull a mark far out, and the centre too.", "Densities of states are of both spins, and are converged to about 5%, except beside narrow peaks and in dips. Those at the Fermi level are averaged over about 0.1 eV, so beside a steep edge they take in its tail.", "These states are calculated without spin–orbit coupling, which would split Pt 5d."], "caution": "Some of these results are doubtful; see the notes after them.", "structure": {"cell": {"a": 6.088, "c": 3.769}, "sites": [["Pt", "2a", 0, 0, 0], ["Zn", "8h", 0.2016, 0.398, 0]], "relaxed_in": "r²SCAN", "starting_structure": "a calculated one from the Alexandria database"}, "values": {"filled_shells": {"Pt 5d": {"electrons_per_atom": 9.4, "centre_eV": -3.84, "lower_mark_eV": -6.4, "upper_mark_eV": -2.3}, "Zn 3d": {"electrons_per_atom": 10.0, "centre_eV": -7.93, "lower_mark_eV": -8.6, "upper_mark_eV": -7.3}}, "states_at_the_fermi_level_per_eV_per_atom": 0.21, "mean_states_per_eV_per_atom_in_ranges_from_the_fermi_level": {"−1.5 to 0 eV": 0.25, "−0.3 to 0 eV": 0.2, "0 to 0.3 eV": 0.22, "0 to 1.5 eV": 0.23}, "shares_at_the_fermi_level_percent": {"Pt 5d": 13, "Zn 3d": 2, "the rest": 85}, "states_at_the_fermi_level_per_eV_per_atom_of_its_element": {"Pt 5d": 0.14, "Zn 3d": 0.006}}, "ground_state": {"method": "r²SCAN", "program": "our DFT code", "energy_above_hull_meV_per_atom": 25, "magnetic_order": "none"}, "notes_on_the_results": {"notes": ["Within 1.5 eV of the Fermi level the density of states, per eV and atom and averaged over about 0.1 eV, is highest (0.35) at the lower end of that range. Within 1.5 eV of the Fermi level it is lowest (0.19) at +1.15 eV.", "The rest of the states lies in shells that aren't named, such as most elements' outer s, or in no orbital, as between the atoms. At the Fermi level it is so large that the named shells are a poor description. Most metals' empty p shells aren't projected on, so their neighbours' counts and shares take in part of that weight."]}, "run_times": {"this_property": ["Our DFT code, r²SCAN single point with density of states (5 atoms, 11×11×11 k-mesh, 20×20×20 k-mesh for the density of states): 13 s on 16 vCPUs (AMD EPYC)."]}}